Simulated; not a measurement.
{"formula": "BaPd5", "space_group": "P6/mmm", "property": "pair of antisites", "of": {"defect": "Ba and Pd on each other's sites", "charge": 0}, "method": {"name": "r²SCAN supercell, relaxed in a fixed cell", "program": "dft", "known_error": "It wasn't checked against measurement; in our tests larger cells changed it by up to 0.52 eV, and may change it by more where the two atoms aren't neighbours or leave their sites."}, "notes": ["Two nearby atoms of unlike elements, from among Ba and Pd, were exchanged in a supercell of 54 atoms that repeats every 9.6 Å, and all atoms were relaxed in the fixed cell.", "An element's sites are numbered in the order in which the structure lists them."], "values": {"energy_to_exchange_two_nearby_atoms_eV": 3.29}, "structure": {"cell": {"a": 5.547, "c": 4.354}, "sites": [["Ba", "1a", 0, 0, 0], ["Pd", "2c", "1/3", "2/3", 0], ["Pd", "3g", 0.5, 0, 0.5]], "relaxed_in": "r²SCAN", "starting_structure": "a calculated one from the Materials Project"}, "ground_state": {"method": "r²SCAN", "program": "dft", "energy_above_hull_meV_per_atom": 0, "magnetic_order": "none"}, "notes_on_the_results": {"notes": ["The cheapest pair that stays exchanged is Ba–Pd2 (5.27 Å), whose exchange takes 3.29 eV.", "The mean distance to the atoms that were nearest to each site goes from 3.42 to 3.42 Å with Pd on Ba's site (18 Pd, which end at 2.76 to 4.36 Å) and from 2.74 to 3.00 Å with Ba on Pd2's site (8 Pd). Those atoms are each site's nearest before the swap, and needn't be so afterwards. The distances that shorten by 0.4 Å or more, to under 3.6 Å, are 1 Ba–Pd from 4.35 to 3.45 Å, 6 Pd–Pd from 3.20 to 2.74 Å and 4 Pd–Pd from 3.53 to 2.87 Å. In all, 3 Pd move by 0.7 to 1.0 Å.", "One Ba lies 7.1 Å away, about as far as the supercell reaches, yet its bond to one Pd, which is 4.4 Å from the defect, goes from 3.53 to 3.68 Å. So the distortion may be that of the defect and its copies together, and a lone one's may differ. A learned potential (PET-OMat) gave DFT its first guesses, and found no other low minimum by pushing the atoms around this pair, leaving aside any in which it goes back. Also relaxed: Ba–Pd1 (5.40 Å), 0.50 eV higher. That comparison is only on the relaxation's coarser k-points. Ba–Pd2 (3.53 Å) and Ba–Pd1 (3.20 Å) don't count, since on relaxing one of the two atoms goes back to its own site. But the exchange of Ba–Pd2 (3.53 Å) then leaves another defect, with an atom of Pd 2.7 Å from the nearest Pd site. That takes only about 2.3 eV, on the relaxation's k-points and with no further check, so the crystal may disorder more easily than its swap suggests."]}, "run_times": {"this_property": ["The learned potential PET-OMat, relaxations of a supercell with an antisite pair, 2 runs (54 atoms, 2 defect positions): 20 to 52 s each on 16 vCPUs.", "r²SCAN relaxation in a fixed cell, 5 runs (54 atoms, 18 k-points): from 44 s (4 steps) to 2.8 min (17 steps) on 16 vCPUs (AMD EPYC), summing to 6.4 min.", "r²SCAN single point, 9 runs (54 atoms): from 63 s (18 k-points, spin-polarised) to 3.0 min (180 k-points) on 16 vCPUs (AMD EPYC), summing to 15 min.", "r²SCAN single point, 2 runs (6 atoms): 6 s (162 k-points) and 17 s (1,620 k-points) on 4 vCPUs (AMD EPYC).", "Together these used 6.1 vCPU-hours.", "Its runs, timed or not, include those on the perfect crystal."]}}